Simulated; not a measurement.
{"formula": "HfZrIrPd", "space_group": "F-43m", "property": "optical response and colour of a metal", "method": {"name": "r²SCAN", "program": "dft", "known_error": "In our tests on 21 metals, its reflectance near 633 nm missed the measured one by 4 percentage points in the median, but by 19 to 28 in copper, TiN and AuAl₂, and in an earlier test by 38 in VN."}, "notes": ["The spectrum is that of independent particles, without local fields or spin–orbit coupling. The free electrons' damping isn't calculated, but taken as 0.1 eV. The transitions between bands are smeared by 0.1 eV, and their lifetimes, which would smooth peaks and dips, are left out.", "A reflectance is a flat surface's at normal incidence, and the colour is that of its mirror reflection in daylight. They and ε are means over polarisations. The film is free-standing and has that mean ε, and the sunlight is AM1.5G. The sphere is far smaller than the wavelength, and a value for a range is a mean over photon energy. The dip is the lowest clear local minimum from 390 to 750 nm, and its place is only rough.", "The lowest plasmon is taken as the first energy at which ε₁ rises through zero with an ε₂ under 2, or under 5 if that zero is sharp. The strongest peak of energy loss can lie far higher. Over 8 eV ε₁ often grazes zero, so the plasmon can be many eV wide, and another zero could have counted. Its energy hasn't been tested against measurement."], "values": {"unscreened_plasma_energy_of_free_electrons_eV": 5.26, "lowest_plasmon_eV": 12.57, "interband_onset_eV": null, "reflectance_percent": {"450 nm": 27, "550 nm": 47, "633 nm": 62, "650 nm": 64}, "permittivity_at_633_nm": {"ε1": -7.3, "ε2": 9.6}, "dip_in_reflectance": {"wavelength_nm": 440, "reflectance_percent": 26}, "interband_ε2": {"0.5 eV": 67, "0.75 eV": 54, "1 eV": 46, "1.25 eV": 23, "1.5 eV": 16, "2 eV": 8.8, "3 eV": 6.0, "5 eV": 15}, "plasmonic_quality_−ε1/ε2_at_633_nm": 0.77, "colour_CIELAB": {"L*": 74, "a*": 9, "b*": 26, "C*": 27}, "sunlight_absorbed_by_an_opaque_piece_percent": 38, "daylight_through_a_10_nm_film_percent": 50, "absorption_of_a_small_sphere_in_water_um2_per_um3": {"400 to 700 nm": 24, "700 to 1350 nm": 4.6}, "mean_interband_ε2_from_800_to_2500_nm": 40}, "structure": {"cell": {"a": 6.595}, "sites": [["Hf", "4a", 0, 0, 0], ["Zr", "4b", 0.5, 0.5, 0.5], ["Ir", "4c", 0.25, 0.25, 0.25], ["Pd", "4d", 0.75, 0.75, 0.75]], "relaxed_in": "r²SCAN", "starting_structure": "a calculated one from the Alexandria database"}, "ground_state": {"method": "r²SCAN", "program": "dft", "energy_above_hull_meV_per_atom": 71, "magnetic_order": "none"}, "notes_on_the_results": {"notes": ["The mean ε₁ first rises through zero at 2.42 eV, but with an ε₂ of 5.8 that is too damped to count as a plasmon. The lowest zero that is sharp, or has little loss, is the plasmon at 12.57 eV.", "Up to 8 eV, the mean ε₂ of the transitions between bands has a local peak of 17 at 4.5 eV. It is already over 1 at 0.3 eV, the lowest energy that is looked at, so no onset is given. A clear window, in which it stays under 1 just above the plasmon, is looked for only where the plasmon lies under 5 eV.", "Between 0.5 and 5 eV, a small sphere of it in water absorbs with its most prominent peak at 2.28 eV, where its cross-section for each volume is 39 μm² per μm³ and ε is −2.3 + 6.1i. The sphere's plasmon needs ε₁ near −3.5 and a small ε₂."]}, "run_times": {"this_property": ["r²SCAN single point with independent-particle optics (4 atoms, 1,024 k-points, 80 bands, k·p interpolation between the k-points): 35 s on 4 vCPUs (AMD EPYC)."]}}